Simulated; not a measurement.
{"material": "amorphous SiO₂/largely crystalline HfO₂ with an oxide layer of 50% Al and 50% Y", "family": "dipole layers between amorphous silica and largely crystalline hafnia", "design": {"dopant": "Y", "codopant": "Al", "share": 50}, "added_cations_1e14_per_cm2": {"Al": 3.63, "Y": 3.63}, "method": "Learned potentials made this structure. NEP89 quenched the two films, and PET-MAD relaxed them, and then, with every mass set to 25 u, melted the middle of the stack at 5000 K, held it at 3200 K for 4.5 ps, cooled it to 1400 K in 9 ps and then to 100 K, and relaxed it. r²SCAN at 500 eV (PAW, Γ point, dipole correction) then relaxed it for up to 12 steps, towards 0.12 eV/Å. Atoms tagged 0 stayed where the potentials put them, and those tagged 2 moved as one body. The undoped stacks' and crystalline oxides' values were calculated beforehand in the DFT code, with the same PAW files. A threshold shift is the vacuum step of a blank, which is the same stack with a layer of HfO₂, less this stack's.", "check_against_measurements": "This method missed its check: for six elements, differences between mean shifts were 0.32 V off, where 0.25 was allowed and predicting no change gives 0.44. That supports a large change's direction, and not its size. The other quantities are unchecked. Measured with Al alone, in other stacks: +40 mV for each 10¹⁴/cm² (Suarez-Segovia et al., IEEE Electron Device Letters), and +0.12 V for 0.56 nm of its oxide (Zheng et al., IEEE Transactions on Electron Devices, 2022). Measured with Y alone, in other stacks: −0.14 V for 0.1 nm of its oxide, and −0.22 V for 0.7 nm (Zheng et al., IEEE Transactions on Electron Devices, 2022).", "limits": "There is no silicon channel, gate metal or fixed charge, and the layer was put at the interface by hand. The potentials have no explicit long-range electrostatics. PET-MAD's energies favour large dipoles more than r²SCAN's do, so it probably exaggerates differences between layers. The slab's free faces can set its gap. The melt's height is fixed by an assumed volume for each oxide, which the added thickness mostly repeats.", "note": "This is one small glass. Its step scatters from glass to glass by 0.6 to 1.2 V, depending on the layer, so only the mean of many is a prediction. A state's shares are as the DFT code divides it among the atoms, and another division would give other shares.", "zero_of_the_shifts": "The blank only adds HfO₂ to HfO₂, which should shift nothing, yet its vacuum step lies 0.26 ± 0.05 V from that of the stack with no layer, for an unknown cause. So the zero of these shifts is unsure by about that much, and those from the blank were mostly more negative than the measured ones. This layer's mean shift is negative from the blank and positive from the stack with no layer, so the calculation doesn't show which way it moves a threshold.", "threshold_shift_of_all_cells_V": {"mean": -0.181, "standard_error": 0.07, "cells": 128, "mean_from_the_stack_with_no_layer": 0.084}, "r2SCAN": {"vacuum_step_hafnia_less_silica_eV": -1.477, "slab_gap_eV": 4.348, "highest_filled_state_shares": {"Si": 0.0, "O": 0.94, "Hf": 0.03, "Al": 0.01, "Y": 0.01}, "lowest_empty_state_shares": {"Si": 0.0, "O": 0.4, "Hf": 0.6, "Al": 0.0, "Y": 0.0}, "threshold_shift_V": -0.544, "largest_force_left_eV_per_angstrom": 0.231, "dopants": {"Al": {"effective_coordination_number": 4.15, "oxygen_bond_angstrom": 1.775, "share_of_its_oxygens_on_Si": 0.5, "share_of_its_oxygens_on_Hf": 0.38}, "Y": {"effective_coordination_number": 5.6, "oxygen_bond_angstrom": 2.281, "share_of_its_oxygens_on_Si": 0.21, "share_of_its_oxygens_on_Hf": 0.68}}, "Si_O_Si_bridges": 42, "oxygens_on_one_Si": 12, "O_O_bonds": 0}, "structure_from_the_learned_potentials": {"cell_angstrom": [10.5, 10.5, 29.0], "elements": "Si O O Si O O Si O O O O O O O O O O O Si Si O Si O O O O Si Si O O Si O O Si Si O Si O Si Si O O O O Si Si O O O O O O O Si Si O O O Si Si Si O O Si O O O Si O O O Si O Hf Hf O Hf O O O Hf O O Hf O O O O O O Hf Hf Hf O O O O Hf O Hf Hf O O Hf Hf O O Hf O Hf Hf O Hf O Hf O Hf O O O O O Hf O O Hf O O O Hf O O O O O O O O O O O Hf O Hf Al O Al Y Y Al Y O O O O O Y O O O Al O O O", "tags": "11011001011100100110111101100100010001010000011110010010001101101000101011122212211221222112121122221112122112222112111122112212112121122122111211111111111111111111", "positions_angstrom": [[5.07, 0.702, 13.692], [1.381, 8.39, 10.283], [6.627, 9.704, 5.494], [9.456, 2.557, 11.575], [8.615, 6.535, 12.044], [6.718, 4.893, 7.688], [4.509, 2.993, 8.401], [5.877, 2.959, 9.296], [7.6, 8.615, 7.786], [2.33, 3.356, 13.433], [3.436, 6.863, 9.752], [6.881, 10.133, 10.071], [5.556, 5.339, 5.351], [1.045, 4.351, 6.012], [3.836, 9.581, 9.856], [8.348, 3.036, 8.351], [1.243, 9.675, 5.625], [7.562, 4.945, 10.117], [2.204, 4.601, 12.33], [0.204, 8.68, 6.401], [3.458, 8.222, 11.975], [7.273, 0.212, 11.576], [4.844, 2.333, 13.879], [2.304, 7.602, 14.287], [4.457, 6.346, 7.47], [9.347, 3.235, 13.034], [3.021, 8.28, 10.449], [7.862, 9.688, 6.571], [9.864, 2.401, 6.314], [1.837, 4.027, 10.849], [4.021, 10.445, 8.511], [7.293, 3.114, 5.903], [2.915, 6.08, 5.378], [0.685, 3.204, 10.012], [3.371, 5.82, 8.533], [4.822, 3.277, 6.822], [7.117, 3.914, 8.932], [9.244, 9.208, 9.928], [1.555, 5.878, 6.267], [8.37, 6.339, 10.422], [3.652, 4.265, 8.951], [3.831, 10.454, 5.39], [1.917, 5.953, 7.848], [3.85, 1.557, 8.6], [6.113, 4.17, 6.349], [3.534, 3.052, 14.503], [7.27, 7.482, 10.043], [6.772, 4.751, 14.975], [5.862, 0.594, 12.283], [1.891, 1.73, 6.243], [5.171, 9.845, 7.529], [0.355, 1.841, 10.93], [8.015, 0.734, 7.06], [0.844, 2.901, 6.748], [0.866, 6.937, 13.812], [9.223, 9.119, 5.893], [2.683, 10.059, 7.675], [0.941, 3.118, 8.361], [10.49, 8.265, 9.466], [7.707, 8.903, 9.412], [2.395, 0.167, 6.188], [3.556, 5.437, 12.461], [8.008, 9.577, 12.451], [8.362, 2.306, 6.88], [8.195, 1.551, 11.361], [4.749, 7.971, 5.472], [0.517, 7.113, 6.01], [4.431, 6.442, 5.856], [9.783, 6.752, 9.623], [0.293, 8.938, 8.008], [9.735, 3.825, 10.484], [5.069, 9.499, 5.93], [2.892, 5.392, 18.316], [6.109, 2.1, 19.533], [8.97, 0.224, 18.026], [3.69, 9.055, 21.83], [4.808, 7.307, 22.119], [6.173, 0.304, 23.591], [7.576, 7.489, 19.702], [3.689, 5.56, 21.83], [4.806, 0.306, 22.116], [10.274, 7.267, 19.985], [7.529, 3.316, 18.915], [7.471, 9.049, 23.219], [3.69, 2.058, 21.828], [3.156, 2.188, 15.845], [8.941, 5.553, 21.83], [6.217, 2.05, 21.632], [8.616, 0.3, 23.641], [5.387, 4.5, 17.362], [8.882, 7.343, 18.231], [2.223, 9.054, 23.223], [1.173, 5.709, 19.443], [3.366, 3.807, 23.642], [0.713, 0.657, 14.889], [4.869, 9.168, 18.052], [8.615, 3.798, 23.64], [4.805, 3.808, 22.116], [8.62, 7.301, 23.647], [7.468, 2.049, 23.217], [0.048, 2.189, 15.934], [0.427, 3.836, 19.816], [10.197, 9.071, 17.947], [2.22, 2.056, 23.218], [2.136, 9.811, 14.727], [0.924, 3.806, 23.592], [8.942, 9.049, 21.83], [0.916, 9.112, 19.554], [1.315, 3.79, 16.565], [10.06, 7.301, 22.122], [10.056, 3.801, 22.117], [0.971, 9.044, 21.639], [7.471, 5.55, 23.219], [7.495, 0.389, 19.367], [6.378, 9.146, 19.444], [3.372, 7.308, 23.649], [1.131, 1.94, 19.518], [8.622, 1.47, 16.492], [5.231, 1.828, 17.705], [4.971, 0.3, 19.966], [6.219, 9.047, 21.635], [6.178, 7.301, 23.593], [3.765, 0.43, 17.98], [0.07, 6.04, 17.812], [6.174, 3.804, 23.591], [2.22, 5.556, 23.222], [7.668, 9.002, 17.559], [0.967, 2.05, 21.634], [5.007, 7.207, 19.827], [3.561, 3.675, 17.279], [6.218, 5.551, 21.634], [10.206, 0.345, 19.975], [0.968, 5.55, 21.637], [2.853, 2.35, 18.636], [2.831, 9.838, 16.535], [3.366, 0.307, 23.641], [8.94, 2.048, 21.827], [5.131, 6.92, 16.678], [0.929, 7.3, 23.598], [0.925, 0.306, 23.592], [2.202, 7.651, 19.175], [3.935, 7.292, 18.205], [0.237, 1.464, 17.78], [10.056, 0.3, 22.117], [3.773, 7.023, 13.159], [2.269, 0.052, 19.342], [5.299, 5.612, 15.421], [7.351, 3.515, 16.708], [6.399, 8.472, 15.489], [0.165, 5.079, 16.361], [8.594, 5.158, 13.911], [8.034, 7.511, 14.483], [0.066, 6.192, 15.026], [3.888, 4.5, 15.249], [5.056, 3.741, 20.046], [7.892, 5.785, 17.61], [6.499, 5.357, 19.326], [5.14, 6.985, 14.213], [0.015, 8.208, 13.312], [1.029, 5.69, 12.765], [8.752, 8.132, 13.01], [3.533, 0.09, 13.673], [9.378, 3.967, 15.81], [5.838, 10.428, 14.874]]}, "structure_after_r2SCAN": {"cell_angstrom": [10.5, 10.5, 29.0], "elements": "Si O O Si O O Si O O O O O O O O O O O Si Si O Si O O O O Si Si O O Si O O Si Si O Si O Si Si O O O O Si Si O O O O O O O Si Si O O O Si Si Si O O Si O O O Si O O O Si O Hf Hf O Hf O O O Hf O O Hf O O O O O O Hf Hf Hf O O O O Hf O Hf Hf O O Hf Hf O O Hf O Hf Hf O Hf O Hf O Hf O O O O O Hf O O Hf O O O Hf O O O O O O O O O O O Hf O Hf Al O Al Y Y Al Y O O O O O Y O O O Al O O O", "tags": "11011001011100100110111101100100010001010000011110010010001101101000101011122212211221222112121122221112122112222112111122112212112121122122111211111111111111111111", "positions_angstrom": [[4.808, 0.567, 13.412], [1.359, 8.373, 10.272], [6.627, 9.704, 5.494], [9.564, 2.248, 11.606], [8.728, 6.533, 11.929], [6.718, 4.893, 7.688], [4.509, 2.993, 8.401], [5.876, 2.968, 9.3], [7.6, 8.615, 7.786], [2.173, 3.182, 13.213], [3.441, 6.866, 9.748], [6.888, 10.076, 10.027], [5.556, 5.339, 5.351], [1.045, 4.351, 6.012], [3.821, 9.571, 9.859], [8.348, 3.036, 8.351], [1.243, 9.675, 5.625], [7.644, 4.903, 10.109], [2.188, 4.421, 12.118], [0.204, 8.68, 6.401], [3.332, 8.143, 11.985], [7.238, 0.104, 11.549], [4.689, 2.199, 13.615], [2.289, 7.174, 14.113], [4.457, 6.346, 7.47], [9.626, 2.743, 13.156], [2.993, 8.274, 10.428], [7.862, 9.688, 6.571], [9.864, 2.401, 6.314], [1.879, 3.773, 10.682], [4.021, 10.445, 8.511], [7.293, 3.114, 5.903], [2.915, 6.08, 5.378], [0.652, 3.014, 9.973], [3.371, 5.82, 8.533], [4.822, 3.277, 6.822], [7.117, 3.914, 8.932], [9.24, 9.135, 9.948], [1.555, 5.878, 6.267], [8.41, 6.323, 10.339], [3.652, 4.265, 8.951], [3.831, 10.454, 5.39], [1.917, 5.953, 7.848], [3.85, 1.557, 8.6], [6.113, 4.17, 6.349], [3.366, 2.849, 14.273], [7.263, 7.422, 9.995], [6.597, 4.496, 14.51], [5.782, 0.458, 12.127], [1.891, 1.73, 6.243], [5.171, 9.845, 7.529], [0.356, 1.567, 10.764], [8.015, 0.734, 7.06], [0.844, 2.901, 6.748], [0.85, 6.68, 13.536], [9.223, 9.119, 5.893], [2.683, 10.059, 7.675], [0.941, 3.118, 8.361], [10.491, 8.23, 9.432], [7.711, 8.851, 9.394], [2.395, 0.167, 6.188], [3.56, 5.214, 12.228], [7.962, 9.479, 12.452], [8.362, 2.306, 6.88], [8.187, 1.425, 11.399], [4.749, 7.971, 5.472], [0.517, 7.113, 6.01], [4.431, 6.442, 5.856], [9.793, 6.711, 9.497], [0.293, 8.938, 8.008], [9.762, 3.619, 10.655], [5.069, 9.499, 5.93], [2.755, 5.338, 17.789], [5.92, 1.978, 18.97], [8.801, 0.099, 17.396], [3.478, 8.968, 21.222], [4.596, 7.22, 21.51], [5.961, 0.217, 22.983], [7.37, 7.398, 19.124], [3.477, 5.474, 21.222], [4.594, 0.219, 21.508], [10.057, 7.171, 19.395], [7.34, 3.219, 18.395], [7.259, 8.963, 22.611], [3.478, 1.971, 21.22], [3.038, 1.898, 15.578], [8.729, 5.466, 21.222], [6.005, 1.963, 21.024], [8.404, 0.213, 23.033], [5.335, 4.391, 16.83], [8.701, 7.232, 17.666], [2.011, 8.967, 22.615], [1.015, 5.629, 18.899], [3.154, 3.721, 23.034], [0.563, 0.385, 14.386], [4.737, 9.188, 17.382], [8.403, 3.712, 23.032], [4.593, 3.722, 21.508], [8.408, 7.215, 23.039], [7.256, 1.962, 22.609], [-0.215, 2.046, 15.166], [0.23, 3.735, 19.208], [10.025, 8.948, 17.326], [2.008, 1.969, 22.61], [1.904, 9.514, 14.083], [0.712, 3.72, 22.984], [8.73, 8.963, 21.221], [0.725, 9.014, 18.941], [1.129, 3.53, 15.98], [9.848, 7.215, 21.514], [9.844, 3.714, 21.509], [0.759, 8.958, 21.031], [7.259, 5.464, 22.611], [7.321, 0.32, 18.738], [6.182, 9.083, 18.859], [3.16, 7.222, 23.041], [0.88, 1.849, 18.852], [8.39, 1.233, 15.79], [5.103, 1.786, 17.13], [4.811, 0.195, 19.408], [6.007, 8.961, 21.027], [5.966, 7.215, 22.984], [3.52, 0.397, 17.11], [-0.065, 5.933, 17.277], [5.962, 3.718, 22.982], [2.008, 5.47, 22.614], [7.48, 8.886, 17.021], [0.755, 1.963, 21.026], [4.765, 7.267, 19.235], [3.504, 3.605, 17.016], [6.006, 5.465, 21.026], [10.03, 0.228, 19.371], [0.756, 5.463, 21.028], [2.688, 2.194, 18.182], [2.637, 9.443, 15.893], [3.154, 0.221, 23.033], [8.728, 1.962, 21.218], [5.013, 6.758, 16.366], [0.717, 7.214, 22.989], [0.713, 0.219, 22.984], [2.013, 7.507, 18.772], [3.67, 7.436, 17.621], [-0.055, 1.4, 17.154], [9.844, 0.214, 21.509], [3.716, 6.77, 12.978], [2.061, -0.131, 18.466], [5.212, 5.377, 15.173], [7.142, 3.184, 16.21], [6.214, 8.328, 15.159], [0.003, 4.829, 15.956], [8.412, 5.072, 13.682], [8.024, 7.356, 14.335], [-0.088, 5.918, 14.591], [3.724, 4.297, 14.978], [4.782, 3.647, 19.375], [7.725, 5.693, 17.055], [6.273, 5.328, 18.69], [5.133, 6.746, 13.933], [0.132, 8.123, 13.188], [1.026, 5.57, 12.368], [8.812, 8.065, 12.952], [3.267, 0.075, 13.192], [9.123, 3.845, 15.477], [5.414, 10.254, 14.654]]}, "run_times": ["melt and quench of 2 cells with the learned potential PET-MAD, 64 runs (164 atoms): 1,967 to 5,320 s each on 4 vCPUs (AMD EPYC, Intel Xeon).", "r²SCAN relaxation, 128 runs (164 atoms): 101 to 835 s each on 16 vCPUs (AMD EPYC, Intel Xeon).", "HSE06 single point, 4 runs (164 atoms): 487 to 615 s each on 16 vCPUs (AMD EPYC)."]}